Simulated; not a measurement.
{"material": "Li(110) on B-ended YB₂(0001) (aluminium diboride structure)", "family": "metal films on borides", "design": {"metal": "Li(110)", "substrate": "YB2(0001):B"}, "interface": "Li(110) on B-ended YB₂(0001) (aluminium diboride structure)", "metal_structure": "bcc", "model": "A clean film on a clean face, at 0 K. It is strained to a common cell with at least six of its atoms to a layer, and never to a smaller one or a multiple of that, even where the two lattices match, so it usually meets the face at many different sites. The work of adhesion is the work to part them, or twice the metal's surface energy if that is less. The contact angle follows from it by the Young–Dupré equation.", "method": "r²SCAN+rVV10 with PAW at 450 eV, in the DFT code. The learned potential PET-MAD searched for the face's reconstruction and the film's placing, and DFT relaxed the lowest that it found, with the ceramic's lower half held and the film's outer layers rigid. There is no dipole correction. Each material's crystal and surface energy, and an insulator's band edges, were calculated once beforehand, and aren't among this design's timed runs.", "check_against_measurements": {"summary": "The work of adhesion was compared with published wetting, mostly read at second hand (Samsonov 1973, Passerone 2006 and 2007, and others). Nearly all is of liquid drops, whose works were divided by 0.78, the median ratio of the liquids' measured tensions to the calculated surface energies. On 18 pairs, changes were 1.21 J/m² off, against 1.36 for predicting none. All 18 were calculated to wet fully, though 13 were measured at over 90°, perhaps on oxidised faces. Each value is then twice the metal's surface energy, whatever the substrate. With one disputed pair, Cu on TiB₂, the method is no better than predicting no change. The height is unchecked. Those pairs are all on TiB₂, ZrB₂ and HfB₂, so the other borides are unchecked, as are films of Sb, Bi and compounds.", "properties": {"work of adhesion": {"bar": "missed, with an error in a change of 1.21 J/m² where at most 0.45 was allowed, and 55% of signs right where 80% were needed", "least_change_taken_as_resolved": "1.3 J/m²"}}}, "warnings": ["This face's ending names its highest atoms, or an ionic crystal's highest cation, which needn't make up its whole outer plane."], "caution": "Some of these results are doubtful; see the notes after them.", "work_of_adhesion_J_per_m2": 1.1, "work_to_part_J_per_m2": 3.96, "work_to_part_before_sides_relax_J_per_m2": 4.34, "work_to_part_by_PET_MAD_J_per_m2": 4.1, "given_back_as_sides_relax_J_per_m2": {"film": 0.26, "ceramic": 0.12}, "contact_angle_degrees": 0, "metal_surface_energy_J_per_m2": 0.55, "ceramic_surface_energy_mean_of_both_faces_J_per_m2": 3.16, "first_layer_above_highest_ceramic_atom_angstrom": 1.42, "first_layer_to_nearest_ceramic_atom": {"Li–B": {"least_angstrom": 2.15, "mean_angstrom": 2.29, "film_atoms": 10, "film_atoms_near_the_least": 10, "near_means_within_angstrom": 0.35}, "Li–Y": {"least_angstrom": 3.21, "mean_angstrom": 3.4, "film_atoms": 10, "film_atoms_near_the_least": 9, "near_means_within_angstrom": 0.35}}, "in_the_top_angstrom_of_a_cell_of_the_bare_face": "2 B", "area_angstrom2": 84.6, "film_principal_strains": [0.0058, -0.0145], "angle_as_laid_between_film_shortest_in_plane_bond_and_face_shortest_repeat_degrees": 0.0, "k_mesh": [5, 2, 1], "crystals": ["YB₂ is indexed in P6/mmm, with a = 3.294 Å, c = 3.857 Å, as DFT relaxed it. It started from the Crystallography Open Database's entry 1510853, which PET-MAD relaxed first."], "structure_relaxed_by_PET_MAD": {"cell_angstrom": [[4.942, -2.853, 0.0], [4.942, 14.266, 0.0], [0.0, 0.0, 29.83]], "elements": ["B", "B", "B", "B", "B", "B", "B", "B", "B", "B", "B", "B", "B", "B", "B", "B", "B", "B", "Y", "Y", "Y", "Y", "Y", "Y", "Y", "Y", "Y", "B", "B", "B", "B", "B", "B", "B", "B", "B", "B", "B", "B", "B", "B", "B", "B", "B", "B", "Y", "Y", "Y", "Y", "Y", "Y", "Y", "Y", "Y", "B", "B", "B", "B", "B", "B", "B", "B", "B", "B", "B", "B", "B", "B", "B", "B", "B", "B", "Y", "Y", "Y", "Y", "Y", "Y", "Y", "Y", "Y", "Li", "Li", "Li", "Li", "Li", "Li", "Li", "Li", "Li", "Li", "Li", "Li", "Li", "Li", "Li", "Li", "Li", "Li", "Li", "Li", "Li", "Li", "Li", "Li", "Li", "Li", "Li", "Li", "Li", "Li", "Li", "Li", "Li", "Li", "Li", "Li", "Li", "Li", "Li", "Li"], "positions_angstrom": [[8.238, 6.664, 15.096], [6.609, 3.819, 15.099], [4.95, 6.666, 15.094], [4.96, 0.943, 15.126], [3.322, 3.815, 15.092], [8.219, 12.351, 15.097], [1.636, 0.938, 15.089], [6.584, 9.516, 15.096], [4.927, 12.365, 15.092], [4.931, 10.466, 15.094], [3.297, 7.612, 15.1], [6.585, 7.613, 15.096], [1.658, 4.745, 15.146], [4.953, 4.774, 15.088], [4.948, -0.936, 15.156], [3.342, 1.877, 15.113], [8.223, 10.466, 15.096], [1.615, -0.961, 15.072], [6.581, 11.414, 13.207], [4.94, 8.564, 13.211], [8.23, 8.563, 13.21], [3.296, 5.706, 13.214], [6.593, 5.71, 13.21], [1.66, 2.849, 13.224], [4.955, 2.848, 13.217], [-0.008, 0.01, 13.213], [3.299, -0.002, 13.215], [3.297, 9.511, 11.255], [6.593, 3.804, 11.256], [4.944, 6.657, 11.257], [4.948, 0.948, 11.257], [3.301, 3.802, 11.258], [3.294, -1.902, 11.255], [1.651, 0.949, 11.257], [6.59, 9.511, 11.255], [4.942, 12.365, 11.257], [4.94, 10.463, 11.254], [3.296, 7.607, 11.257], [6.589, 7.61, 11.255], [6.594, 1.899, 11.259], [4.944, 4.754, 11.258], [4.946, -0.949, 11.259], [3.298, 1.902, 11.259], [8.236, 10.464, 11.256], [1.647, -0.948, 11.257], [6.589, 11.412, 9.332], [4.942, 8.559, 9.332], [8.236, 8.559, 9.332], [3.294, 5.706, 9.332], [6.589, 5.706, 9.332], [1.647, 2.853, 9.332], [4.942, 2.853, 9.332], [0.0, 0.0, 9.332], [3.294, -0.0, 9.332], [8.236, 6.657, 7.378], [6.589, 3.804, 7.378], [4.941, 6.657, 7.378], [4.941, 0.951, 7.378], [3.294, 3.804, 7.378], [3.294, -1.902, 7.378], [1.647, 0.951, 7.378], [6.589, 9.51, 7.378], [4.941, 12.364, 7.378], [4.941, 10.461, 7.377], [3.294, 7.608, 7.377], [6.588, 7.608, 7.377], [6.588, 1.902, 7.377], [4.941, 4.755, 7.377], [4.941, -0.951, 7.377], [3.294, 1.902, 7.377], [8.236, 10.461, 7.377], [6.588, 13.314, 7.377], [6.588, 11.412, 5.5], [4.941, 8.559, 5.5], [8.236, 8.559, 5.5], [3.294, 5.706, 5.5], [6.588, 5.706, 5.5], [1.647, 2.853, 5.5], [4.941, 2.853, 5.5], [9.883, 11.412, 5.5], [3.294, 0.0, 5.5], [12.972, 11.316, 16.402], [14.801, 8.566, 16.469], [11.765, 14.162, 16.438], [14.814, 12.202, 17.393], [13.194, 17.122, 16.476], [14.85, 14.416, 16.422], [14.823, 19.978, 16.461], [16.486, 17.128, 16.462], [16.446, 22.828, 16.461], [18.103, 19.978, 16.459], [12.932, 10.129, 19.39], [9.976, 10.035, 19.39], [13.731, 13.035, 19.686], [10.899, 12.918, 19.396], [14.802, 15.758, 19.347], [11.827, 15.818, 19.473], [15.824, 18.64, 19.413], [12.833, 18.673, 19.409], [16.893, 21.489, 19.423], [13.891, 21.482, 19.414], [11.828, 11.494, 21.874], [13.805, 8.641, 21.874], [12.817, 14.347, 21.874], [14.794, 11.494, 21.874], [13.805, 17.2, 21.874], [15.782, 14.347, 21.874], [14.794, 20.053, 21.874], [16.77, 17.2, 21.874], [15.782, 22.906, 21.874], [17.758, 20.053, 21.874], [12.817, 10.067, 24.33], [9.852, 10.067, 24.33], [13.805, 12.92, 24.33], [10.84, 12.92, 24.33], [14.794, 15.773, 24.33], [11.828, 15.773, 24.33], [15.782, 18.626, 24.33], [12.817, 18.626, 24.33], [16.77, 21.48, 24.33], [13.805, 21.48, 24.33]]}, "structure_relaxed_by_DFT": {"cell_angstrom": [[4.942, -2.853, 0.0], [4.942, 14.266, 0.0], [0.0, 0.0, 29.83]], "elements": ["B", "B", "B", "B", "B", "B", "B", "B", "B", "B", "B", "B", "B", "B", "B", "B", "B", "B", "Y", "Y", "Y", "Y", "Y", "Y", "Y", "Y", "Y", "B", "B", "B", "B", "B", "B", "B", "B", "B", "B", "B", "B", "B", "B", "B", "B", "B", "B", "Y", "Y", "Y", "Y", "Y", "Y", "Y", "Y", "Y", "B", "B", "B", "B", "B", "B", "B", "B", "B", "B", "B", "B", "B", "B", "B", "B", "B", "B", "Y", "Y", "Y", "Y", "Y", "Y", "Y", "Y", "Y", "Li", "Li", "Li", "Li", "Li", "Li", "Li", "Li", "Li", "Li", "Li", "Li", "Li", "Li", "Li", "Li", "Li", "Li", "Li", "Li", "Li", "Li", "Li", "Li", "Li", "Li", "Li", "Li", "Li", "Li", "Li", "Li", "Li", "Li", "Li", "Li", "Li", "Li", "Li", "Li"], "positions_angstrom": [[8.238, 6.663, 15.084], [6.612, 3.824, 15.075], [4.949, 6.667, 15.079], [4.961, 0.94, 15.105], [3.325, 3.82, 15.068], [8.216, 12.342, 15.071], [1.634, 0.93, 15.066], [6.584, 9.513, 15.082], [4.929, 12.361, 15.073], [4.926, 10.467, 15.082], [3.291, 7.617, 15.083], [6.579, 7.616, 15.083], [1.658, 4.745, 15.121], [4.947, 4.781, 15.064], [4.949, -0.942, 15.128], [3.348, 1.874, 15.09], [8.216, 10.465, 15.078], [1.609, -0.965, 15.054], [6.577, 11.409, 13.184], [4.939, 8.564, 13.193], [8.228, 8.561, 13.193], [3.294, 5.709, 13.194], [6.592, 5.714, 13.189], [1.665, 2.845, 13.209], [4.958, 2.85, 13.197], [-0.012, 0.006, 13.193], [3.298, -0.008, 13.198], [3.296, 9.51, 11.251], [6.592, 3.804, 11.256], [4.943, 6.657, 11.254], [4.948, 0.947, 11.261], [3.3, 3.802, 11.262], [3.293, -1.902, 11.256], [1.65, 0.95, 11.262], [6.589, 9.51, 11.251], [4.94, 12.364, 11.253], [4.936, 10.463, 11.25], [3.292, 7.61, 11.252], [6.584, 7.61, 11.251], [6.589, 1.899, 11.26], [4.94, 4.756, 11.255], [4.943, -0.948, 11.259], [3.297, 1.901, 11.261], [8.232, 10.462, 11.252], [1.642, -0.949, 11.255], [6.589, 11.412, 9.332], [4.942, 8.559, 9.332], [8.236, 8.559, 9.332], [3.294, 5.706, 9.332], [6.589, 5.706, 9.332], [1.647, 2.853, 9.332], [4.942, 2.853, 9.332], [0.0, 0.0, 9.332], [3.294, 0.0, 9.332], [8.236, 6.657, 7.378], [6.589, 3.804, 7.378], [4.941, 6.657, 7.378], [4.941, 0.951, 7.378], [3.294, 3.804, 7.378], [3.294, -1.902, 7.378], [1.647, 0.951, 7.378], [6.589, 9.51, 7.378], [4.941, 12.364, 7.378], [4.941, 10.461, 7.377], [3.294, 7.608, 7.377], [6.588, 7.608, 7.377], [6.588, 1.902, 7.377], [4.941, 4.755, 7.377], [4.941, -0.951, 7.377], [3.294, 1.902, 7.377], [8.236, 10.461, 7.377], [6.588, 13.314, 7.377], [6.588, 11.412, 5.5], [4.941, 8.559, 5.5], [8.236, 8.559, 5.5], [3.294, 5.706, 5.5], [6.588, 5.706, 5.5], [1.647, 2.853, 5.5], [4.941, 2.853, 5.5], [9.883, 11.412, 5.5], [3.294, 0.0, 5.5], [12.961, 11.299, 16.402], [14.796, 8.569, 16.477], [11.791, 14.145, 16.441], [14.826, 12.239, 17.372], [13.184, 17.124, 16.484], [14.857, 14.445, 16.416], [14.822, 19.982, 16.48], [16.482, 17.133, 16.474], [16.446, 22.826, 16.471], [18.105, 19.98, 16.476], [12.938, 10.119, 19.331], [9.96, 10.021, 19.36], [13.728, 13.023, 19.661], [10.901, 12.916, 19.34], [14.806, 15.763, 19.316], [11.827, 15.82, 19.436], [15.832, 18.634, 19.353], [12.845, 18.664, 19.343], [16.87, 21.477, 19.361], [13.879, 21.469, 19.358], [11.83, 11.497, 21.857], [13.806, 8.644, 21.857], [12.818, 14.35, 21.857], [14.795, 11.497, 21.857], [13.806, 17.203, 21.857], [15.783, 14.35, 21.857], [14.795, 20.056, 21.857], [16.771, 17.203, 21.857], [15.783, 22.909, 21.857], [17.76, 20.056, 21.857], [12.818, 10.07, 24.314], [9.853, 10.07, 24.314], [13.806, 12.923, 24.314], [10.841, 12.923, 24.314], [14.795, 15.776, 24.314], [11.83, 15.776, 24.314], [15.783, 18.629, 24.314], [12.818, 18.629, 24.314], [16.771, 21.482, 24.314], [13.806, 21.482, 24.314]]}, "work_of_adhesion_is_capped": "The calculated work to part is larger than the metal's own work of cohesion, so the work of adhesion is the latter. The work to part is the interface's, and a margin of under about 0.1 J/m² doesn't settle which would break first.", "notes_on_the_results": {"warnings": ["The first layer's atoms have moved sideways against one another by 0.8 Å in rms, so that layer has turned or rearranged under the rest of the film, and the results are for that structure. In PET-MAD this placing takes 4.10 J/m² to part, against a median of 4.09 for all 16."]}, "run_times": ["search of a film's placings with PET-MAD (121 atoms): 98 s on 16 vCPUs (AMD EPYC).", "r²SCAN+rVV10 relaxation of a slab, 5 runs (40 to 121 atoms): 18 to 791 s each on 16 vCPUs (AMD EPYC, Intel Xeon)."]}